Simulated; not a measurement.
{"formula": "CdPuO2(TeO3)2", "space_group": "C2/m", "property": "relaxed structure and formation energy", "method": {"name": "r²SCAN+rVV10", "program": "dft", "known_error": "On compounds of Pa to Cm in our tests, with or without rVV10, it missed over 50 measured formation enthalpies by 0.07 to 0.08 eV per atom and 147 volumes by 2.2% on average."}, "notes": ["A learned potential took the relaxation's first steps, and DFT finished it. No distortion of lower symmetry was looked for, except any that an order of spins or orbitals brings, so the crystal may be unstable against one.", "The values with spin–orbit coupling rest on a further run, with no atom moved and the spins started along c. All the others leave it out. With Pa to Cm we haven't tested the coupling's effect on the formation energy against measurement, and it can differ much between functionals and between programs.", "The hull is built from a list of measured and predicted phases of these elements, in the same method. Most of those were relaxed by a learned potential and then loosely by DFT, which in a few left the potential's cell as it was.", "In our tests the cohesive energies of Th to Cm missed by up to 1 eV per atom.", "The density takes Pu's mass number as 244.", "A label such as O1 counts that element's sites, in the structure's order.", "Our list of phases has no other structure of this formula, so none was compared.", "A partly filled 5f shell has several states in r²SCAN, and a calculation can end in one that is up to 0.1 eV per atom above the lowest, with another gap and another ranking of the magnetic orders.", "The moments on plutonium are the spins alone, without the orbital moment, which opposes the spin and is usually as large or larger. The real moments on plutonium, and their order, may be quite different, or they may vanish.", "Plutonium has no stable isotope, so this crystal is radioactive.", "With spin–orbit coupling a gap in r²SCAN+rVV10 is usually too narrow, so it needn't be nearer the real one than the gap without.", "r²SCAN+rVV10 can choose the wrong magnetic order, or give one to a crystal that really has none."], "caution": "Some of these results are doubtful; see the notes after them.", "structure": {"cell": {"a": 12.99, "b": 5.981, "c": 5.032, "beta": 110.18}, "sites": [["Cd", "2a", 0, 0, 0], ["Pu", "2d", 0, 0.5, 0.5], ["Te", "4i", 0.1992, 0, 0.7309], ["O", "4i", 0.1627, 0, 0.3423], ["O", "4i", 0.4157, 0, 0.7084], ["O", "8j", 0.1016, 0.223, 0.7755]], "relaxed_in": "r²SCAN+rVV10", "before_relaxation": {"source": "a calculated one from the Alexandria database", "space_group": "C2/m", "cell": {"a": 13.172, "b": 6.073, "c": 5.267, "beta": 110.6}, "sites": [["Cd", "2a", 0, 0, 0], ["Pu", "2d", 0, 0.5, 0.5], ["Te", "4i", 0.1951, 0, 0.7174], ["O", "4i", 0.159, 0, 0.3418], ["O", "4i", 0.4138, 0, 0.6988], ["O", "8j", 0.0995, 0.2239, 0.7683]]}}, "values": {"formation_energy_eV_per_atom": -1.724, "energy_above_hull_meV_per_atom": 97, "cohesive_energy_eV_per_atom": 4.46, "band_gap_eV": 1.52, "gap_is_direct": false, "least_direct_gap_eV": 1.65, "density_g_per_cm3": 6.69, "volume_Å3_per_atom": 15.29, "magnetic_order": "ferromagnetic", "kind_of_order_is_decided_in_this_method": false, "net_moment_μB_per_formula_unit": 2.0, "formation_energy_with_spin_orbit_eV_per_atom": -1.742, "band_gap_with_spin_orbit_eV": 1.35, "dimensions_of_bonding": 2, "is_polar": false, "nearest_neighbours_Å": {"Pu–O": 1.76, "Te–O": 1.85, "Cd–O": 2.22}, "neighbours": {"Cd": "6 O (2 at 2.22 and 4 at 2.41 Å)", "Pu": "6 O (2 at 1.76 and 4 at 2.27 Å, the nearest two 180° apart) [PuO₆ octahedron, uneven bonds, angles 86 to 94°]", "Te": "3 O (1 at 1.85 and 2 at 1.91 Å) [TeO₃ trigonal pyramid]", "O1": "1 Te at 1.85 Å and 1 Cd at 2.22 Å (Te–O–Cd 131°)", "O2": "1 Pu at 1.76 Å", "O3": "1 Te at 1.91 Å, 1 Pu at 2.27 Å and 1 Cd at 2.41 Å"}, "shortest_distances_of_other_pairs_Å": {"Cd–Pu": 3.91}, "lowest_mixture_of_other_formulas": [{"formula": "CdTe3O8", "space_group": "C2/c", "share_of_atoms": 0.5, "formation_energy_eV_per_atom": -1.204, "structure_is_by_analogy": true}, {"formula": "PuO2", "space_group": "Fm-3m", "share_of_atoms": 0.25, "formation_energy_eV_per_atom": -3.627, "structure_is_from": "the Materials Project"}, {"formula": "CdTeO4", "space_group": "Pbcn", "share_of_atoms": 0.25, "formation_energy_eV_per_atom": -1.249, "structure_is_by_analogy": true}], "energy_above_that_mixture_meV_per_atom": 97}, "notes_on_the_results": {"notes": ["The lowest orders that were compared lie within 1 meV per magnetic atom of each other, so in this method the crystal would order only below about 10 K, if at all, unless other pairs of spins couple more strongly.", "Through its 6 O, Cd shares edges with 2 Te, and corners with 4 Pu and 2 Te. Through its 6 O, Pu shares corners with 4 Cd and 4 Te. Through its 3 O, Te shares an edge with 1 Cd, and corners with 1 Cd and 2 Pu.", "The strongest bonds, judged by their lengths, form layers, and the shortest contact between those is Te–O at 2.85 Å.", "The formation energy is relative to hcp Cd, distorted δ-Pu (not its usual form, antiferromagnetic in r²SCAN+rVV10, unlike the real metal), trigonal Te and O₂ molecules.", "The magnetic order is undecided, since the lowest states are too close to rank with confidence.", "The band gap is indirect, from the zone-boundary point k = (0, 0, 0.5) to the zone-boundary point k = (0.5, 0.5, −0.5). Both edges of the gap belong to the majority spin. The least direct gap within one spin lies at a point near k = (0.12, 0.49, −0.39). r²SCAN puts the filled 5f levels of plutonium too high and the empty ones too low, so the real gap may be much wider than r²SCAN's, as it was by 1.5 to 2 eV in our tests of three dioxides. Here k is in the reciprocal axes of the conventional cell."]}, "run_times": {"relaxation_and_ground_state": ["The learned potential PET-OMat, first guess at the structure, which DFT may not use (12 atoms): 10 s on 4 vCPUs (AMD EPYC).", "r²SCAN+rVV10 single point, 7 runs (12 atoms): from 9 s (48 k-points, light settings) to 40 s (48 k-points, spin-polarised) on 4 vCPUs, summing to 3.1 min.", "r²SCAN+rVV10 single point, 11 runs (spin-polarised): from 15 s (24 atoms, 30 k-points, light settings) to 71 s (24 atoms, 24 k-points, light settings) on 16 vCPUs, summing to 6.6 min.", "r²SCAN+rVV10 relaxation, 4 runs (spin-polarised): from 38 s (12 atoms, 240 k-points, 2 steps) to 2.1 min (24 atoms, 120 k-points, 2 steps) on 16 vCPUs, summing to 6.2 min.", "r²SCAN+rVV10 single point with band energies, 3 runs (12 atoms, 240 k-points, spin-polarised): from 40 s (bands at 17 k-points) to 66 s (bands at 104 k-points) on 16 vCPUs (Intel Xeon), summing to 2.6 min.", "r²SCAN+rVV10 single point with band energies (12 atoms, 32 k-points, bands at 16 k-points, spin-polarised): 31 s on 4 vCPUs (AMD EPYC).", "r²SCAN+rVV10+SOC single point with band energies, 2 runs (12 atoms, 32 k-points): 32 s (bands at 16 k-points) and 4.9 min (with a search for the band edges over many further k-points) on 16 vCPUs.", "Together these used 5.8 vCPU-hours."]}}